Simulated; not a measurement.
{"formula": "Ba2InCrTe5", "space_group": "Cmc2_1", "property": "magnetic ground state among collinear orders", "method": {"name": "r²SCAN+rVV10", "program": "dft", "known_error": "On insulators without a U in our tests, it told rightly whether a magnet has a net moment or is an antiferromagnet in 124 of 135, missed measured ordered moments by 0.4 μB on average, and gave an order to 9 of 22 that really have none. Its competing phases and elements may have used any of our builds. Put on one zero, their energies agreed within 0.13 meV per atom in nine of ten, but about one magnetic run in fifty ended in another state."}, "notes": ["The moments are spins alone, and a site's is that within a sphere whose radius is about 0.4 of its atom's shortest bond.", "A label such as Te1 counts that element's sites, in the structure's order.", "The values with spin–orbit coupling rest on a further run, with no atom moved and the spins started along c. All the others leave it out.", "Without a U, the gap in r²SCAN+rVV10 of a compound with moments on an open d shell can be several times too narrow.", "With spin–orbit coupling a gap in r²SCAN+rVV10 is usually too narrow, so it needn't be nearer the real one than the gap without."], "caution": "Some of these results are doubtful; see the notes after them.", "structure": {"cell": {"a": 4.43, "b": 20.129, "c": 13.869}, "sites": [["Ba", "4a", 0, 0.1203, 0], ["Ba", "4a", 0, 0.1341, 0.3749], ["In", "4a", 0, 0.4397, 0.2501], ["Cr", "4a", 0, 0.2082, 0.6642], ["Te", "4a", 0, 0.0633, 0.6285], ["Te", "4a", 0, 0.2875, 0.0364], ["Te", "4a", 0, 0.3028, 0.301], ["Te", "4a", 0, 0.3459, 0.6835], ["Te", "4a", 0, 0.4956, 0.9212]], "relaxed_in": "r²SCAN+rVV10", "starting_structure": "a calculated one from the Alexandria database"}, "values": {"magnetic_order": "antiferromagnetic", "kind_of_order_is_decided_in_this_method": true, "net_moment_μB_per_formula_unit": 0.0, "site_moments_μB": {"Cr": [3.32, -3.32], "Te1": [0.04, -0.04], "Te2": [0.13, -0.13], "Te3": [0.11, -0.11], "Te4": [0.06, -0.06]}, "with_spin_orbit": {"sizes_of_spin_moments_μB": {"Cr": 3.33}}, "without_it_on_the_same_k_points": {"sizes_of_spin_moments_μB": {"Cr": 3.32}}, "list_of_orders": [{"order": "the ground state's order (spins opposed in none of the Cr–Cr pairs at 4.43 Å, none at 7.47 Å and all at 10.31 Å)", "energy_meV_per_magnetic_atom": -1.3}, {"order": "spins opposed in none of the Cr–Cr pairs at 4.43 Å, half at 7.47 Å and all at 10.31 Å", "energy_meV_per_magnetic_atom": -0.3}, {"order": "parallel spins", "energy_meV_per_magnetic_atom": 0}, {"order": "spins opposed in none of the Cr–Cr pairs at 4.43 Å, all at 7.47 Å and all at 10.31 Å", "energy_meV_per_magnetic_atom": 0.2}, {"order": "spins opposed in all of the Cr–Cr pairs at 4.43 Å, half at 7.47 Å and half at 10.31 Å", "energy_meV_per_magnetic_atom": 48}]}, "ground_state": {"method": "r²SCAN+rVV10", "program": "dft", "energy_above_hull_meV_per_atom": 62}, "notes_on_the_results": {"notes": ["By their coarse meshes of k-points, the list's energies can be several meV off.", "Spins are parallel out to 9.75 Å, and opposed in all of the Cr–Cr pairs at 10.31 Å and in all at 10.88 Å. The spins form alternating (012) layers, 3.3 Å apart.", "This is the lowest state found from eight collinear starts. The list's distances and energies, per Cr, are from rougher runs with fewer k-points, on the structure relaxed from parallel spins. With the full k-points, and relaxed only where that promised a gain, this state lies 1.5 meV per Cr below parallel spins. Relaxing this order promised next to no gain, so its structure is the one to which the parallel start relaxed. The list leaves out further states, from +0.4 up.", "The ground state's band edges weren't searched for again with spin–orbit coupling, so its gap with that may be too wide."]}}